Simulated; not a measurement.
{"formula": "Ti2PtAu", "space_group": "P4/mmm", "property": "relaxed structure and formation energy", "method": {"name": "r²SCAN", "program": "our DFT code", "known_error": "On alloys and other crystals with few anions or none in our tests, it missed measured formation enthalpies by 0.05 eV per atom and volumes by 1.5% on average. Its competing phases and elements may have used any of our builds. Put on one zero, their energies agreed within 0.13 meV per atom in nine of ten, but about one magnetic run in fifty ended in another state."}, "notes": ["A learned potential took the relaxation's first steps, and DFT finished it. No distortion of lower symmetry was looked for, except any that an order of spins or orbitals brings, so the crystal may be unstable against one.", "The values with spin–orbit coupling rest on a further run, with no atom moved and the spins started along c. All the others leave it out. In our tests on six compounds, our DFT code and VASP differed by 0.01 eV per atom on average in the coupling's effect on the formation energy.", "The hull is built from a list of measured and predicted phases of these elements, in the same method. Most of those were relaxed by a learned potential and then loosely by DFT, which in a few left the potential's cell as it was.", "In our tests the cohesive energies of 22 transition metals missed by 0.4 eV per atom on average, and a compound carries its elements' errors in proportion.", "The states at the Fermi level are averaged over about 0.1 eV.", "The formation energy is relative to ω-Ti (lower in r²SCAN than its usual form), fcc Pt and fcc Au.", "Our list of phases has no other structure of this formula, so none was compared.", "r²SCAN can give a metal moments that are too large, or that the real one lacks, and can choose the wrong order."], "values": {"formation_energy_eV_per_atom": -0.701, "energy_above_hull_meV_per_atom": 42, "cohesive_energy_eV_per_atom": 5.32, "band_gap_eV": 0.0, "states_at_fermi_level_per_eV_per_atom": 0.72, "unenhanced_sommerfeld_coefficient_mJ_per_K2_per_mol_of_atoms": 1.69, "density_g_per_cm3": 12.58, "volume_Å3_per_atom": 16.1, "magnetic_order": "antiferromagnetic", "kind_of_order_is_decided_in_this_method": true, "net_moment_μB_per_formula_unit": 0.0, "formation_energy_with_spin_orbit_eV_per_atom": -0.717, "band_gap_with_spin_orbit_eV": 0.0, "states_at_fermi_level_with_spin_orbit_per_eV_per_atom": 0.71, "dimensions_of_bonding": 3, "is_polar": false, "nearest_neighbours_Å": {"Ti–Pt": 2.77, "Au–Au": 2.85}, "neighbours": {"Ti": "4 Pt at 2.77 Å, 4 Ti at 2.85 Å and 4 Au at 2.88 Å [cuboctahedron]", "Pt": "8 Ti at 2.77 Å and 4 Pt at 2.85 Å [cuboctahedron]", "Au": "4 Au at 2.85 Å and 8 Ti at 2.88 Å [cuboctahedron]"}, "shortest_distances_of_other_pairs_Å": {"Pt–Au": 3.95}, "lowest_mixture_of_other_formulas": [{"formula": "Ti5Pt3", "space_group": "P-4m2", "share_of_atoms": 0.5, "formation_energy_eV_per_atom": -0.866, "structure_is_by_analogy": true}, {"formula": "TiAu2", "space_group": "Cmcm", "share_of_atoms": 0.375, "formation_energy_eV_per_atom": -0.489, "structure_is_from": "our own calculations"}, {"formula": "TiPt", "space_group": "P2_1/m", "share_of_atoms": 0.125, "formation_energy_eV_per_atom": -1.005, "structure_is_by_analogy": true}], "energy_above_that_mixture_meV_per_atom": 42}, "structure": {"cell": {"a": 2.855, "c": 7.901}, "sites": [["Ti", "2g", 0, 0, 0.2406], ["Pt", "1c", 0.5, 0.5, 0], ["Au", "1d", 0.5, 0.5, 0.5]], "relaxed_in": "r²SCAN", "before_relaxation": {"source": "a calculated one from the Alexandria database", "space_group": "P4/mmm", "cell": {"a": 2.872, "c": 7.915}, "sites": [["Ti", "2g", 0, 0, 0.2401], ["Pt", "1c", 0.5, 0.5, 0], ["Au", "1d", 0.5, 0.5, 0.5]]}}, "run_times": {"relaxation_and_ground_state": ["The learned potential PET-MAD, first guess at the structure, which DFT may not use (4 atoms): 15 s on 4 vCPUs (AMD EPYC).", "Our DFT code, r²SCAN single point, 13 runs: from 6 s (4 atoms, 128 k-points, spin-polarised) to 28 s (8 atoms, 384 k-points, spin-polarised, light settings) on 4 vCPUs (AMD EPYC), summing to 3.2 min.", "Our DFT code, r²SCAN relaxation, 2 runs (4 atoms, 588 k-points, spin-polarised): 15 s (6 steps) and 23 s (4 steps) on 4 vCPUs (AMD EPYC).", "Our DFT code, r²SCAN relaxation, 3 runs (spin-polarised): from 18 s (8 atoms, 300 k-points, 5 steps) to 24 s (4 atoms, 3,240 k-points, 5 steps) on 16 vCPUs (AMD EPYC), summing to 63 s.", "Our DFT code, r²SCAN single point, 4 runs (8 atoms, spin-polarised, light settings): from 47 s (384 k-points) to 82 s (400 k-points) on 4 vCPUs (AMD EPYC), summing to 4.5 min.", "Our DFT code, r²SCAN single point with band energies (4 atoms, 3,240 k-points, bands at 288 k-points, spin-polarised): 20 s on 16 vCPUs (AMD EPYC).", "Our DFT code, r²SCAN single point with density of states (4 atoms, 2,000 k-points, spin-polarised): 40 s on 4 vCPUs (AMD EPYC).", "Our DFT code, r²SCAN+SOC single point with density of states (4 atoms, 2,000 k-points): 27 s on 16 vCPUs (AMD EPYC).", "Together these used 66 vCPU-minutes."]}}